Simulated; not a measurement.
{"formula": "CaH4As2O8", "space_group": "P-1", "property": "surface energy and band edges", "of": {"face": "(0 1 0)", "terminations": ["H, with H at 0.11 Å and O at 0.59 Å beneath it as cut", "H, with O at 0.59 Å beneath it as cut"]}, "method": {"name": "r²SCAN on a slab", "program": "dft"}, "notes": ["The cut isn't flat, but goes round some atoms.", "The cut breaks 4.3 Ca–O (2.76 Å) and 2.2 H–O (1.20 Å) bonds per nm², besides 4.3 H···O (1.69 Å) hydrogen bonds, for the two new faces together.", "The slab's two sides differ, so its energy and stress are their means, and any pair of numbers is in the order of the terminations.", "The slab is bare and stoichiometric. A learned potential (PET-OMat) chose its cut.", "The remaining notes are on the crystal's structure and ground state.", "The gap in r²SCAN is typically 20 to 30% too narrow, by our tests."], "caution": "Some of these results are doubtful; see the notes after them.", "values": {"mean_surface_energy_J_per_m2": null, "ionisation_energy_eV": null, "electron_affinity_eV": null}, "structure": {"cell": {"a": 5.724, "b": 7.681, "c": 8.545, "alpha": 110.28, "beta": 109.77, "gamma": 92.68}, "sites": [["Ca", "2i", 0.1866, 0.8116, 0.4163], ["H", "1a", 0, 0, 0], ["H", "1h", 0.5, 0.5, 0.5], ["H", "2i", 0.1401, 0.6056, 0.7614], ["H", "2i", 0.2243, 0.4841, 0.0085], ["H", "2i", 0.4227, 0.1766, 0.0691], ["As", "2i", 0.1704, 0.2326, 0.3135], ["As", "2i", 0.4851, 0.239, 0.8427], ["O", "2i", 0.0251, 0.0924, 0.3759], ["O", "2i", 0.0327, 0.4331, 0.3284], ["O", "2i", 0.1607, 0.1361, 0.1012], ["O", "2i", 0.2201, 0.3248, 0.8131], ["O", "2i", 0.2616, 0.5987, 0.1206], ["O", "2i", 0.4237, 0.7908, 0.9539], ["O", "2i", 0.4714, 0.3325, 0.4564], ["O", "2i", 0.497, 0.9405, 0.3267]], "relaxed_in": "r²SCAN", "starting_structure": "a measured one from the Crystallography Open Database", "slab": {"atoms": 90, "thickness_A": 21.2, "surface_cell": {"a": 5.72, "b": 8.54, "gamma": 70.2}}}, "ground_state": {"method": "r²SCAN", "program": "dft", "energy_above_hull_meV_per_atom": 23, "magnetic_order": "none"}, "notes_on_the_results": {"notes": ["As cut, the slab has an electric field inside, from a polar cut or from charge that passes between its sides, and it wasn't relaxed. Another termination of this face needn't have one. Such a field tilts a slab's levels, and makes its energy depend on its thickness. So its figures are unreliable, and none is given as a value."], "on_the_method": {"known_error": "None applies, since it gives no value."}}, "run_times": {"this_property": ["The learned potential PET-OMat, first guess at the structure, which DFT may not use (30 atoms): 15 s on 4 vCPUs (AMD EPYC).", "The learned potential PET-OMat, screening and relaxations of candidate slabs, 5 runs: from 3.4 min (at most 128 atoms, 1 face) to 23 min (at most 128 atoms, 15 faces) on 16 vCPUs (Intel Xeon), summing to 50 min.", "r²SCAN single point, 21 runs: from 6 s (30 atoms, 48 k-points) to 8.4 min (90 atoms, 80 k-points, cell with vacuum) on 16 vCPUs, summing to 29 min.", "r²SCAN relaxation in a fixed cell, 6 runs (cell with vacuum): from 28 s (60 atoms, 6 k-points, 11 steps) to 63 s (180 atoms, 4 k-points, 8 steps) on 16 vCPUs, summing to 4.4 min.", "r²SCAN single point with band energies, 4 runs: from 8 s (30 atoms, 36 k-points, bands at 1 k-point) to 2.0 min (150 atoms, 9 k-points, bands at 17 k-points, cell with vacuum) on 16 vCPUs, summing to 5.5 min.", "r²SCAN single point with band energies (30 atoms, 24 k-points, bands at 1 k-point): 13 s on 4 vCPUs (Intel Xeon).", "HSE06 single point with band energies (30 atoms, 24 k-points, bands at 3 k-points): 61 s on 16 vCPUs (Intel Xeon).", "HSE06 single point, 3 runs (cell with vacuum): from 2.2 min (60 atoms, 6 k-points) to 5.7 min (120 atoms, 4 k-points) on 16 vCPUs (Intel Xeon), summing to 12 min.", "Together these used 27 vCPU-hours.", "These runs were for 5 cuts of its faces together."]}}